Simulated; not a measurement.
{"formula": "Ti2Fe3Ir", "space_group": "P6_3/mmc", "property": "plasma frequency and Fermi velocity", "method": {"name": "r²SCAN", "program": "The DFT code and BoltzTraP2 26.3.1", "known_error": "In our tests on 28 metals, its plasma frequencies missed the measured ones by 13% in the median and were mostly too high, most of all in the magnets Fe and FeSn, at 1.7 and 2.6 times the measured."}, "notes": ["BoltzTraP2 interpolated the bands from 240 irreducible k-points. The sums over the Fermi surface are at 300 K, without spin–orbit coupling. The plasma frequency is Drude's, unscreened. All electrons are taken to have one mean free path λ, which isn't calculated. Correlations that make electrons heavier are left out.", "These are the figures of the magnetic order that is given, and can change much with that order.", "The remaining notes are on the crystal's structure and ground state.", "r²SCAN puts the magnetic metals Cr, Fe and Co too low in energy beside many of their compounds, so one that has been made can seem unstable, most of all where that element is among its competing phases.", "r²SCAN can give a metal moments that are too large, or that the real one lacks, and can choose the wrong order."], "structure": {"cell": {"a": 4.843, "c": 8.204}, "sites": [["Ti", "4f", "1/3", "2/3", 0.0578], ["Fe", "6h", 0.8288, 0.6576, 0.25], ["Ir", "2a", 0, 0, 0]], "relaxed_in": "r²SCAN", "starting_structure": "a calculated one from the Alexandria database"}, "values": {"plasma_frequency_eV": 2.44, "rms_fermi_velocity_1e5_m_per_s": 1.84, "resistivity_times_mean_free_path_1e-16_ohm_m2": 17.9, "lowest_plasma_frequency_eV": 2.14, "highest_plasma_frequency_eV": 2.95, "resistivity_times_mean_free_path_along_best_axis_1e-16_ohm_m2": 12.8, "resistivity_times_mean_free_path_along_worst_axis_1e-16_ohm_m2": 22.4, "spin_polarisation_of_current_percent": 23}, "ground_state": {"method": "r²SCAN", "program": "dft", "energy_above_hull_meV_per_atom": 94, "magnetic_order": "ferrimagnetic"}, "notes_on_the_results": {"notes": ["The plasma frequency is 2.14 eV in the ab plane and 2.95 along c, with a root mean square of 2.44.", "The resistivity times λ is 22.4 × 10⁻¹⁶ Ω m² in the ab plane and 12.8 along c, with a harmonic mean of 17.9.", "The mean plasma frequency is 1.92 eV for the majority spin and 1.51 eV for the minority spin, which add in squares. In these sums the two spins have 0.30 and 0.63 states per eV and atom, with root-mean-square velocities of 2.56 and 1.39 × 10⁵ m/s. With one relaxation time, the current's spin polarisation is 23%, in favour of the majority spin."]}, "run_times": {"this_property": ["r²SCAN single point with band energies, 5 runs (12 atoms, 600 k-points, spin-polarised): from 13 s (bands at 56 k-points) to 57 s (bands at 320 k-points) on 16 vCPUs, summing to 2.9 min.", "BoltzTraP2, band interpolation and Boltzmann transport, 3 runs (12 atoms, 19 bands): from 6 s (56 irreducible k-points) to 7 s (240 irreducible k-points) on 4 vCPUs (AMD EPYC), summing to 19 s.", "Together these used 47 vCPU-minutes."]}}